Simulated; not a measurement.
{"formula": "BiOF", "space_group": "Pbcm", "property": "effective masses", "method": {"name": "r²SCAN without spin–orbit coupling or phonons, as the bare bands' conductivity masses, averaged over each edge's carriers at 300 K", "program": "The DFT code and BoltzTraP2 26.3.1"}, "notes": ["A carrier's mass is the harmonic mean over directions.", "The distance to the next band is the least at one k-point, among the states within 0.1 eV of the edge.", "Spin–orbit coupling on its heavy atoms can change the masses markedly.", "Coordinates of k are in the reciprocal axes of the conventional cell.", "The remaining notes are on the crystal's structure and ground state.", "With spin–orbit coupling a gap in r²SCAN is usually too narrow, so it needn't be nearer the real one than the gap without."], "caution": "Some of these results are doubtful; see the notes after them.", "structure": {"cell": {"a": 6.221, "b": 5.353, "c": 5.312}, "sites": [["Bi", "4d", 0.2064, 0.0156, 0.25], ["O", "4c", 0.9963, 0.25, 0], ["F", "4d", 0.3505, 0.4518, 0.25]], "relaxed_in": "r²SCAN", "starting_structure": "a calculated one from the Materials Project"}, "values": {"electron_mass_mₑ": 0.52, "electron_masses_by_direction_mₑ": {"along c": 0.42, "along b": 0.43, "along a": 0.99}, "electron_density_of_states_mass_mₑ": 0.56, "effective_density_of_conduction_states_at_300_K_per_cm3": 1e+19, "conduction_bottom_at": "zone-boundary point k = (0.5, 0, 0)", "distance_to_the_next_conduction_band_eV": 0.88, "hole_mass_mₑ": 3.0, "hole_masses_by_direction_mₑ": {"along a": 1.6, "along b": 5.6, "along c": 5.8}, "hole_density_of_states_mass_mₑ": 5.0, "effective_density_of_valence_states_at_300_K_per_cm3": 2.8e+20, "valence_top_at": "zone-boundary point k = (0.5, 0, 0)", "distance_to_the_next_valence_band_eV": 0.28}, "ground_state": {"method": "r²SCAN", "program": "dft", "energy_above_hull_meV_per_atom": 0, "magnetic_order": "none"}, "notes_on_the_results": {"notes": ["The remaining notes are on the crystal's structure and ground state.", "The crystal's relaxation began in space group P2_1/c with 12 atoms in the primitive cell, and ended within 0.03 Å of the higher symmetry of space group Pbcm.", "Without spin–orbit coupling, a wide gap in r²SCAN of an oxide of Bi is typically within about 10% of the measured edge of absorption."], "on_the_method": {"known_error": "We have no test on bands as narrow as its holes', whose masses depend strongly on the functional, and whose real carriers often hop as small polarons."}}, "run_times": {"this_property": ["r²SCAN single point with band energies, 2 runs (12 atoms, 54 k-points): 8 s (bands at 1 k-point) and 15 s (bands at 91 k-points) on 4 vCPUs.", "r²SCAN single point with band energies, 4 runs (12 atoms, 54 k-points): from 5 s to 12 s (both of those: bands at 320 k-points) on 16 vCPUs, summing to 34 s.", "BoltzTraP2, band interpolation and Boltzmann transport (12 atoms, 5 bands, 597 irreducible k-points): 7 s on 4 vCPUs (AMD EPYC).", "Together these used 11 vCPU-minutes."]}}